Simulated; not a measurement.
{"formula": "Ba2B10O17", "space_group": "P-1", "property": "spin–orbit splittings at the band edges", "method": {"name": "r²SCAN with spin–orbit coupling", "program": "dft", "known_error": "In our tests on 11 semiconductors with no atom heavier than tellurium, r²SCAN's split-off energies were typically 5% under the measured ones (in Carrier and Wei, arXiv:cond-mat/0403409), while its gaps are usually too narrow, and its spin splittings have had only one test against measurement (Sakano et al., arXiv:1205.3005)."}, "notes": ["The bands, and so the gap, were made self-consistent with spin–orbit coupling, with no atom moved.", "The crystal has an inversion, which with time reversal keeps every level twofold, so no band's spins are split.", "Coordinates of k are in the reciprocal axes of the conventional cell.", "The remaining notes are on the crystal's structure and ground state.", "The gap in r²SCAN is typically 20 to 30% too narrow, by our tests."], "structure": {"cell": {"a": 6.733, "b": 9.926, "c": 10.116, "alpha": 76.09, "beta": 82.74, "gamma": 72.87}, "sites": [["Ba", "2i", 0.2279, 0.4776, 0.2096], ["Ba", "2i", 0.2477, 0.022, 0.278], ["B", "2i", 0.0143, 0.7686, 0.4741], ["B", "2i", 0.1356, 0.2497, 0.9799], ["B", "2i", 0.2164, 0.707, 0.8839], ["B", "2i", 0.2365, 0.5045, 0.5308], ["B", "2i", 0.2469, 0.1071, 0.6979], ["B", "2i", 0.2728, 0.7992, 0.6299], ["B", "2i", 0.2698, 0.9905, 0.9532], ["B", "2i", 0.3008, 0.3894, 0.7828], ["B", "2i", 0.3577, 0.2436, 0.4765], ["B", "2i", 0.4961, 0.271, 0.9892], ["O", "2i", 0.0508, 0.1337, 0.6603], ["O", "2i", 0.0707, 0.6655, 0.9774], ["O", "2i", 0.1211, 0.6242, 0.4482], ["O", "2i", 0.1343, 0.0976, 0.0087], ["O", "2i", 0.1603, 0.3118, 0.8327], ["O", "2i", 0.1565, 0.7768, 0.7538], ["O", "2i", 0.1675, 0.8293, 0.5153], ["O", "2i", 0.1667, 0.2312, 0.4301], ["O", "2i", 0.2491, 0.498, 0.6674], ["O", "2i", 0.2948, 0.2629, 0.0552], ["O", "2i", 0.3216, 0.0087, 0.8155], ["O", "2i", 0.3462, 0.3952, 0.4693], ["O", "2i", 0.3643, 0.866, 0.0396], ["O", "2i", 0.3975, 0.1577, 0.6145], ["O", "2i", 0.4157, 0.6703, 0.9194], ["O", "2i", 0.4689, 0.374, 0.8519], ["O", "2i", 0.4742, 0.8022, 0.6257]], "relaxed_in": "r²SCAN", "starting_structure": "a calculated one from the Alexandria database"}, "values": {"r²SCAN_gap_without_the_coupling_eV": 6.47, "r²SCAN_gap_with_the_coupling_eV": 6.47, "valence_top_at": "zone-boundary point k = (0.5, 0, 0)", "conduction_bottom_at": "Γ", "valence_spin_splitting_meV": 0, "valence_spin_splitting_coefficient_α_eV_Å": 0, "conduction_spin_splitting_meV": 0, "conduction_spin_splitting_coefficient_α_eV_Å": 0}, "ground_state": {"method": "r²SCAN", "program": "dft", "energy_above_hull_meV_per_atom": 0, "magnetic_order": "none"}, "notes_on_the_results": {"notes": ["Without the coupling, neither edge is a threefold level that lies clear of the other bands, so no split-off energy is given."]}, "run_times": {"this_property": ["r²SCAN+SOC single point with band energies (58 atoms, 18 k-points, with a search for the band edges over many further k-points): 49 s on 16 vCPUs (AMD EPYC)."]}}